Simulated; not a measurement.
{"formula": "AgScCr2O7", "space_group": "C2", "property": "orbital make-up of the electronic states", "method": {"name": "r²SCAN+U (U = 1 eV on Cr), with Löwdin's projections of the states", "program": "our DFT code", "known_error": "In our tests on eleven compounds of Cr to Ni, VASP's U, which acts on other orbitals than our DFT code's, gave the d states 1 to 9 points more of the valence edge, in one made the lowest empty state another band's, and moved the d states' centre up by up to 0.4 eV and the anion's p down by up to 0.6 in the five where those were compared, while another choice of orbitals often changes a share by 10 to 60% of itself."}, "notes": ["Our DFT code projects the states on free atoms' orbitals, made orthogonal by Löwdin's method, and our own script averages over energy, so counts and shares are approximate.", "A shell's centre is the mean energy of the middle 80% of its filled states, over all its element's atoms, and its marks are the means around their 10% and 90% points. Its count includes its share of the bonds, so a formally empty shell has one too.", "What a shell has below the lowest energy that is counted, as in the 2s bands of N, O and F, is left out, so its count can be short.", "Energies are from the Fermi level, and states are counted down to −12 eV. A shell may have gaps between its marks, so its centre is a mean and needn't be a level. Weight in a distant band can pull a mark far out, and the centre too.", "The U lowers the filled states of the shell that it acts on and raises the empty ones, so these figures depend on its size.", "Densities of states are of both spins, and are converged to about 5%, except beside narrow peaks and in dips. Those at the Fermi level are averaged over about 0.1 eV, so beside a steep edge they take in its tail.", "The rest of the states lies in shells that aren't named, such as most elements' outer s, or in no orbital, as between the atoms. Most metals' empty p shells aren't projected on, so their neighbours' counts and shares take in part of that weight.", "The d shell of Sc is wide enough to take in part of the neighbours' states, so its weight in the filled states and at the Fermi level can be too high.", "The remaining notes are on the crystal's structure and ground state.", "r²SCAN+U can choose the wrong magnetic order, or give one to a crystal that really has none."], "caution": "The crystal's structure or ground state is in some doubt; see the notes after the results.", "values": {"filled_shells": {"Ag 4d": {"electrons_per_atom": 9.8, "centre_eV": -2.31, "lower_mark_eV": -4.4, "upper_mark_eV": -1.3}, "Sc 3d": {"electrons_per_atom": 1.1, "centre_eV": -4.71, "lower_mark_eV": -6.0, "upper_mark_eV": -1.9}, "Cr 3d": {"electrons_per_atom": 3.9, "centre_eV": -4.94, "lower_mark_eV": -6.3, "upper_mark_eV": -1.0}, "O 2p": {"electrons_per_atom": 4.8, "centre_eV": -4.3, "lower_mark_eV": -6.1, "upper_mark_eV": -2.2}}, "states_at_the_fermi_level_per_eV_per_atom": 0.044, "mean_states_per_eV_per_atom_in_ranges_from_the_fermi_level": {"−1.5 to 0 eV": 0.24, "−0.3 to 0 eV": 0.23, "0 to 0.3 eV": 0.077, "0 to 1.5 eV": 0.19}, "shares_at_the_fermi_level_percent": {"O 2p": 44, "Cr 3d": 39, "Ag 4d": 9, "Sc 3d": 3, "the rest": 4}, "states_at_the_fermi_level_per_eV_per_atom_of_its_element": {"Ag 4d": 0.046, "Sc 3d": 0.014, "Cr 3d": 0.095, "O 2p": 0.03}}, "structure": {"cell": {"a": 7.08, "b": 8.684, "c": 4.919, "beta": 102.07}, "sites": [["Ag", "2a", 0, 0, 0], ["Sc", "2a", 0, 0.6125, 0], ["Cr", "4c", 0.212, 0.2785, 0.4159], ["O", "2b", 0, 0.2071, 0.5], ["O", "4c", 0.1219, 0.7871, 0.2852], ["O", "4c", 0.1645, 0.444, 0.2475], ["O", "4c", 0.2307, 0.6395, 0.8001]], "relaxed_in": "r²SCAN+U (U = 1 eV on Cr)", "starting_structure": "a calculated one from the Open Quantum Materials Database"}, "ground_state": {"method": "r²SCAN+U", "program": "our DFT code", "energy_above_hull_meV_per_atom": 79, "magnetic_order": "ferromagnetic"}, "notes_on_the_results": {"notes": ["Within 1.5 eV of the Fermi level the density of states, per eV and atom and averaged over about 0.1 eV, is highest (0.53) at the upper end of that range. Unaveraged, it is under 0.002, as in a gap or a very light band, from about +0.92 to +1.18 eV.", "The remaining notes are on the crystal's structure and ground state.", "The electrons with a U may settle in several states, and this is the lowest that a search found in this cell.", "The crystal comes out as a metal with its U, which suits insulators: a U favours moments, and an order of charges or orbitals that would open a gap can be missed."]}, "run_times": {"this_property": ["Our DFT code, r²SCAN+U single point with density of states (11 atoms, 392 k-points, 2,016-point k-mesh for the density of states, spin-polarised): 2.3 min on 16 vCPUs (AMD EPYC)."]}}